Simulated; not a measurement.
{"formula": "C2H14N6O6P2Zn", "space_group": "Fdd2", "property": "refractive index and optical absorption", "method": {"name": "r²SCAN+rVV10 by independent particles, moved to HSE06's gap, without excitons, local fields, phonons or spin–orbit coupling", "program": "dft", "known_error": "In our tests on 54 crystals with direct gaps over 1.2 eV, it missed the refractive index measured below the gap by 3% on average, while Abbe numbers were about a quarter too high, and absorption near the edge was often only half the measured."}, "notes": ["The onsets share the error of HSE06's gap. In our tests on 19 crystals other than halides to which it gave over 6 eV, HSE06 missed the measured gap, mostly an edge of absorption, by 0.65 eV on average, and was usually too narrow.", "The remaining notes are on the crystal's structure and ground state.", "The gap in r²SCAN+rVV10 is typically 20 to 30% too narrow, by our tests."], "structure": {"cell": {"a": 11.465, "b": 14.993, "c": 14.33}, "sites": [["Zn", "8a", 0, 0, 0.0002], ["C", "16b", 0.1174, 0.1129, 0.5571], ["P", "16b", 0.1224, 0.1708, 0.0774], ["O", "16b", 0.0443, 0.0888, 0.0912], ["O", "16b", 0.0965, 0.224, 0.9908], ["O", "16b", 0.1184, 0.2281, 0.1672], ["N", "16b", 0.0365, 0.1142, 0.6238], ["N", "16b", 0.0553, 0.2968, 0.8068], ["N", "16b", 0.1202, 0.1762, 0.4923], ["H", "16b", -0.0042, 0.291, 0.7546], ["H", "16b", 0.0196, 0.3339, 0.1306], ["H", "16b", 0.012, 0.3889, 0.3219], ["H", "16b", 0.0435, 0.0691, 0.6759], ["H", "16b", 0.052, 0.2196, 0.4883], ["H", "16b", 0.0703, 0.423, 0.6899], ["H", "16b", 0.059, 0.2519, 0.8595]], "relaxed_in": "r²SCAN+rVV10", "starting_structure": "a measured one from the Crystallography Open Database"}, "values": {"refractive_index_at_long_wavelengths": 1.56, "electronic_permittivity": 2.43, "refractive_index_at_589_nm": 1.57, "refractive_index_at_589_nm_by_polarisation": {"along a": 1.57, "along b": 1.57, "along c": 1.58}, "birefringence_at_long_wavelengths": 0.014, "birefringence_at_589_nm": 0.014, "abbe_number": 56, "onset_of_direct_absorption_at_1_per_μm_eV": 7.01, "onset_above_band_gap_eV": 0.31, "onset_of_direct_absorption_at_10_per_μm_eV": 7.23, "direct_absorption_at_589_nm_per_μm": 0, "efficiency_of_an_ideal_solar_cell_0.5_μm_thick_by_direct_absorption_percent": 0.0}, "ground_state": {"method": "r²SCAN+rVV10", "program": "dft", "energy_above_hull_meV_per_atom": 67, "magnetic_order": "none"}, "notes_on_the_results": {"notes": ["Every transition is moved up by 1.17 eV, which makes the least direct gap 6.70 eV, as in HSE06. That is also its band gap.", "The transition across r²SCAN+rVV10's least direct gap, at Γ, is weak: its Kane energy 2|p|²/m is 0.03 eV, as a mean over polarisations (0.00 along a, 0.09 along b and 0.00 along c). The first transition at that point whose mean Kane energy is 1 eV or more lies 0.79 eV higher.", "Direct absorption that is under 1 per μm, but can still matter in a thick piece, begins at the least direct gap of 6.70 eV.", "Some polarisation reaches 1 per μm at 6.96 eV, and at 7.10 eV all of them do, a spread of 0.13 eV. By axis, it is first reached at 7.10 eV along a, 6.96 eV along b and 7.02 eV along c.", "Up to 14 eV, the mean ε₂, smoothed, has a peak of 3.2 at 8.0 eV."]}, "run_times": {"this_property": ["HSE06 single point (62 atoms, 2×2×2 k-mesh): 22 s on 16 vCPUs (AMD EPYC).", "r²SCAN+rVV10 single point with independent-particle optics, 2 runs (62 atoms, 3×3×3 k-mesh): 36 s (1 k-point for the optics, 108 empty bands) and 3.6 min (159 empty bands) on 16 vCPUs (AMD EPYC).", "Together these used 73 vCPU-minutes."]}}